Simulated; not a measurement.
{"formula": "Mg2TiO4", "space_group": "P4_122", "property": "point defect", "of": {"defect": "N on O's site", "site": ["O", "8d", 0.2607, 0.4831, 0.9834]}, "method": {"name": "r²SCAN supercell at one k-point, searched from several starting structures in PBEsol, relaxed in VASP, given its energies by single points in our DFT code, corrected for its size, and set against HSE06's band edges", "program": "VASP 6.6.1 for the supercells' structures, with our DFT code for their energies, our DFT code for the band edges and the permittivity, and pydefect 0.10.1 for the correction", "known_error": "Twenty-four acceptors' levels were 0.26 eV from measured ones on average, and mostly too deep; formation energies were 0.5 eV off for Schottky and Frenkel pairs, nearly all in halides, and a like calculation of neutral oxygen vacancies was 0.8 eV off. All those tests but the oxygen vacancies' had VASP's energies for the supercells, and not our DFT code's. The cells weren't relaxed again in our DFT code, which would usually change the energies only slightly. A capture's relaxation and emission peak are more sensitive to that."}, "notes": ["No charge more positive than +3 was calculated, though it may reach one, so a level may be missing, and the formation energy too high. Only the nearest neighbours are listed, so longer bonds may be left out. In such a compound of Ti, HSE06's gap may be too wide as well as too narrow, and the levels' depths err with it. The edges' error also passes into the formation energies of charged states, and of those with a shallow or localised carrier.", "The remaining notes are on the crystal's structure and ground state.", "In a wide-gap oxide of Ti, V, Nb, Ta, Mo or W, the gap in r²SCAN is typically 0 to 15% below the measured edge of absorption, by our tests."], "values": {"host_band_gap_eV": 5.23, "stable_charges": null, "transition_levels": [{"charges": "+3/+2", "above_valence_band_eV": null, "below_conduction_band_eV": null}, {"charges": "+2/0", "above_valence_band_eV": null, "below_conduction_band_eV": null}, {"charges": "0/-1", "above_valence_band_eV": 2.06, "below_conduction_band_eV": 3.17}], "formation_energy_with_fermi_level_at_valence_band_top_eV": {"+3": null, "+2": null, "+1": null, "0": 2.94, "-1": 5.0}, "formation_energy_with_fermi_level_in_mid_gap_eV": 2.38, "growth_for_these_energies": {"favours_the_defect": "most", "chemical_potentials_from_elements_at_0_K_eV": {"N": -1.03, "O": -3.7}, "in_equilibrium_with": ["the phases into which the crystal would decompose, in its place", "N₂ gas at 1000 K and 1 bar", "solid MgO from the Materials Project", "solid TiN from the Materials Project"]}, "unpaired_electrons": {"+3": null, "+2": null, "0": 1, "-1": 0}, "capture_of_a_carrier": {"charge_before": 0, "captures": "electron", "zero_phonon_line_eV": 3.17, "relaxation_energy_eV": null, "mean_phonon_energy_meV": null, "huang_rhys_factor": null, "classical_barrier_to_nonradiative_capture_eV": null, "emission_peak_if_radiative_eV": null, "emission_width_at_300_K_eV": null}}, "structure": {"cell": {"a": 5.978, "c": 8.396}, "sites": [["Mg", "4a", 0, 0.2485, 0], ["Mg", "4c", 0.2521, 0.2521, 0.375], ["Ti", "4b", 0.5, 0.2365, 0], ["O", "8d", 0.0266, 0.2627, 0.7523], ["O", "8d", 0.2607, 0.4831, 0.9834]], "relaxed_in": "r²SCAN", "starting_structure": "a calculated one from the Materials Cloud three-dimensional crystals database, as copied in the data set Massive Atomic Diversity"}, "ground_state": {"method": "r²SCAN", "program": "our DFT code", "energy_above_hull_meV_per_atom": 5, "magnetic_order": "none"}, "notes_on_the_results": {"notes": ["Charges from +3 to −1 were calculated, in a supercell of 112 atoms whose images lie 11.9 Å apart. There, at one mean-value k-point, away from Γ, VASP relaxed 15 defect structures with PBEsol, and then, with r²SCAN, the best at each charge that the defect held. A relaxation stops, often at its first step in the second functional, once it is predicted to gain under 4 meV more in the first or 8 meV in the second, and that gain is counted. One that runs out of steps may have up to 50 meV left. The size correction (after Kumagai and Oba) uses a static permittivity of 13.0 to 18.7 by axis. Of two sites it is on the one that is lowest at a charge of −1, by 0.31 eV in PBEsol. Its other charges were started only there, and on another site its levels may differ.", "Aligned by the mean electrostatic potential, HSE06's valence-band top lies 0.74 eV below r²SCAN's, and its conduction-band bottom 0.54 eV above r²SCAN's, whose gap is 3.95 eV with the supercell's settings. Unless it is said below, a deep level stays put while those edges move, so its depth changes by that edge's shift.", "The formation energies and levels are from single points in our DFT code with r²SCAN, at the same k-point, on the structures that VASP relaxed: the perfect cell's and the defect's at charges of +3, +2, +1, 0 and −1. The elements' energies are our DFT code's too, as the chemical potentials are. The structures, the spins, the orbitals that decide which states count and the relaxation that follows a capture are VASP's. So are r²SCAN's own gap and band edges above, and the energy by which the perfect crystal traps a carrier, which therefore compares only roughly with the energies here.", "A charge between +2 and 0 may be stable too.", "At a charge of −1, it has 2 Ti at 1.87 to 1.93 Å and 2 Mg at 2.02 to 2.15 Å, where O had 2 Ti at 1.97 to 2.06 Å and 2 Mg at 1.98 to 2.10 Å. At a charge of 0, with one unpaired electron and 69% of the atoms' spin on one N, it has 2 Ti at 2.02 to 2.09 Å and 2 Mg at 2.04 to 2.30 Å, where O had 2 Ti at 1.97 to 2.06 Å and 2 Mg at 1.98 to 2.10 Å. At a charge of +2, with one unpaired electron and 65% of the atoms' spin on one N, it has 1 O at 1.40 Å, 1 Ti at 2.02 Å and 1 Mg at 2.12 Å, where O had 2 Ti at 1.97 to 2.06 Å and 2 Mg at 1.98 to 2.10 Å (of which 1 Mg is now 3.14 Å away and 1 Ti is now 2.56 Å away), and lies 0.9 Å off the site, and one O atom has moved 0.7 Å towards the defect's site. At a charge of +3, it has 2 O at 1.47 Å and 1 Mg at 2.16 Å, where O had 2 Ti at 1.97 to 2.06 Å and 2 Mg at 1.98 to 2.10 Å (of which 1 Mg is now 3.56 Å away and 2 Ti are now 2.34 to 2.38 Å away), and lies 1.3 Å off the site.", "At a charge of +1 it or the atoms near it can rearrange, but the best such structure that was found didn't come out stable: it has 1 O at 1.53 Å, 2 Ti at 2.01 to 2.10 Å and 1 Mg at 2.06 Å, where O had 2 Ti at 1.97 to 2.06 Å and 2 Mg at 1.98 to 2.10 Å (of which 1 Mg is now 2.85 Å away), and lies 0.7 Å off the site, and one O atom has moved 0.8 Å towards the defect's site.", "These energies put the crystal 5 meV per atom above its competing phases of other formulas, which is within the functional's error, so it is taken as level with them, which narrows the chemical potentials' range or fixes them.", "At a charge of 0 the defect can capture an electron from the conduction-band bottom, which frees 3.17 eV. The energy that the atoms then give to phonons is too sensitive to the small forces that were left on the initial structure, so it isn't given, and nor is what follows from it. Any error in HSE06's gap passes into these energies. The electron is taken from its band's edge, though by this method it first traps itself in this crystal, by 0.72 eV, which would lower the zero-phonon line by as much.", "N₂ and O₂ are taken as no richer than at 1000 K and 1 bar, and all else is at 0 K. With the Fermi level near enough to the valence-band top, or less than 0.23 eV below the conduction-band bottom, its energy is below zero, so it would form until it had pushed the Fermi level back.", "With two or more holes, this defect may have a lower structure than the search found, since the atoms around it can then bond or move in more ways than were tried. So the values that this is likeliest to change aren't given, and the others are for the structures that were found."]}, "run_times": {"this_property": ["Our DFT code, r²SCAN single point, 7 runs: from 13 s (28 atoms, 36 k-points) to 3.0 min (112 atoms, 1 k-point, spin-polarised, charged cell) on 4 vCPUs, summing to 12 min.", "Our DFT code, HSE06 single point (28 atoms, 32 k-points): 52 s on 16 vCPUs (AMD EPYC).", "Our DFT code, r²SCAN single point with band energies (28 atoms, 64 k-points, bands at 4 k-points): 22 s on 4 vCPUs (AMD EPYC).", "Our DFT code, r²SCAN DFPT Γ-point phonons, permittivity and Born charges with their ground state (28 atoms, 36 k-points, further k-points of its own for the field's response): 76 s on 16 vCPUs (AMD EPYC).", "pydefect, finite-size charge corrections, 18 runs: 2 to 3 s each on 4 vCPUs, summing to 44 s.", "Its runs, timed or not, include those on the perfect crystal, and any on an element, but not those behind its hull of competing phases."]}}